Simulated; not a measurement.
{"formula": "V3CrPd12", "space_group": "P4/mmm", "property": "magnetic moments under pressure", "method": {"name": "r²SCAN, from cells of slightly less and more volume with the shape and atoms relaxed, at 0 K", "program": "dft", "known_error": "In our tests of r²SCAN on three strongly magnetic metals, the net moment's fall with pressure was within 12% of the measured one in two of them, but three times too small in YFe₂, and in 29 crystals whose d ln m/d ln V was 1 or more, another meta-GGA found no magnetic order in half, and typically differed by a factor of two in the rest."}, "notes": ["The remaining notes are on the crystal's structure and ground state.", "r²SCAN can give a metal moments that are too large, or that the real one lacks, and can choose the wrong order."], "caution": "Some of these results are doubtful; see the notes after them.", "values": {"log_moment_slope_with_log_volume": 1.05, "hydrostatic_bulk_modulus_GPa": 176}, "structure": {"cell": {"a": 3.878, "c": 15.593}, "sites": [["V", "1a", 0, 0, 0], ["V", "2g", 0, 0, 0.2516], ["Cr", "1b", 0, 0, 0.5], ["Pd", "1c", 0.5, 0.5, 0], ["Pd", "1d", 0.5, 0.5, 0.5], ["Pd", "2h", 0.5, 0.5, 0.2484], ["Pd", "4i", 0, 0.5, 0.1244], ["Pd", "4i", 0, 0.5, 0.3721]], "relaxed_in": "r²SCAN", "starting_structure": "a calculated one from the Alexandria database"}, "ground_state": {"method": "r²SCAN", "program": "dft", "energy_above_hull_meV_per_atom": 0, "magnetic_order": "antiferromagnetic"}, "notes_on_the_results": {"notes": ["With 2% less and more volume (steps of 0.02 in ln V), and the shape and atoms relaxed, in the same magnetic order, the pressure changes by +3.71 and −3.34 GPa, which is a bulk modulus of 176 GPa. Each 1% of volume changes a by 0.33% and c by 0.34%.", "The integral of the spin density's size, which is 0.69 μB per atom, changes by −2.16% when squeezed and by +2.05% when stretched, so d ln m/d ln V is 1.05.", "Its elastic constants didn't settle whether the structure is mechanically stable, and these results are for it with its symmetry kept."]}, "run_times": {"this_property": ["r²SCAN relaxation in a fixed cell, 5 runs (32 atoms, 196 k-points, spin-polarised): from 95 s (1 step) to 2.8 min (3 steps) on 16 vCPUs (Intel Xeon), summing to 11 min."]}}